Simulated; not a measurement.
{"material": "amorphous Zn₃₃In₂₉Ga₂₈Si₁₀ oxide", "family": "amorphous oxide semiconductors", "design": {"base": "Zn", "second": "In", "second_percent": 29, "third": "Ga", "third_percent": 28, "fourth": "Si", "fourth_percent": 10}, "nominal_atomic_percent": {"Ga": 11.74, "In": 12.16, "O": 58.07, "Si": 4.19, "Zn": 13.84}, "method": "One cell of this glass, which learned potentials quenched from the melt and DFT then relaxed. One cell's values scatter about the glass's. Springs kept the hot anions from pairing. So fast a quench leaves more disorder than a real glass has, and the composition may really crystallise or unmix. VASP then calculated the cells in r²SCAN+rVV10 at one k-point, without spin. A cell counts as relaxed if no force is over 0.15 eV/Å. A learned potential proposes how the ions follow a strain or a field, and directions in which it slides are pinned. That can leave one cell's modulus a fifth too high. The moduli are Voigt's averages, an upper bound. Neighbours are counted within 1.32 times the cation's usual distance to its three nearest anions, and their means are over the cations. The mean bond length averages each kind of bond's median. The formation energy is from the elements' crystals and molecules, whose runs had their own cutoff and k-meshes, with no correction. The electrons' responses are plain r²SCAN's. The spectrum is of independent electrons on a finer mesh, with the empty bands raised by HSE06's shift. Tauc's line is fitted where α is 30,000 to 200,000 per cm, and no gap is given where it ends well below the cells' lowest transitions. The index is at 633 nm, from ε∞ in a finite field, with that spectrum's dispersion.", "check_against_measurements": {"summary": "Against measurements on dense films and bulk glasses of oxides and oxynitrides, this method's mean error, and its root-mean-square error in a change, were: density 1% low and 5% (45 cases); Young's modulus 18% low and 21% (29 cases); index 1% high and 3% (34 cases); dielectric constant κ 3% low and 37% (76 cases); Tauc gap 13% low and 23% (31 cases, and 1 with no value). Over amorphous materials of all sorts, they were 1% high and 2% for 50 bond lengths, and 1% high and 13% for 53 coordination numbers. No formation energy or thermal conductivity was compared.", "properties": {"density": {"bar": "met", "least_change_taken_as_resolved": "12%"}, "Young's modulus": {"bar": "missed, with an error in a change of 21% (23% among films), against a bar of 11% and 64% for predicting no change", "least_change_taken_as_resolved": "26%"}, "refractive index": {"bar": "missed, with an error in a change of 4.1% among films, against a bar of 3.5% and 19% for predicting no change", "least_change_taken_as_resolved": "7%"}, "dielectric constant κ": {"bar": "missed, with an error in a change of 37% (45% among films), against a bar of 15% and 90% for predicting no change", "least_change_taken_as_resolved": "57%"}, "mean bond length": {"bar": "missed, with an error in a change of 2.7% among films, against a bar of 2% and 22% for predicting no change", "least_change_taken_as_resolved": "4%"}, "mean coordination number": {"bar": "missed, with an error in a change of 13% (15% among films), against a bar of 10% and 69% for predicting no change", "least_change_taken_as_resolved": "17%"}}}, "atoms_in_the_cell": {"Ga": 12, "In": 12, "O": 58, "Si": 4, "Zn": 14}, "density_g_per_cm3": 5.55, "youngs_modulus_gpa": 91.646, "mean_coordination": 4.571, "mean_bond_length_angstrom": 1.979, "formation_energy_ev_per_atom": -1.918, "bulk_modulus_gpa": 94.303, "shear_modulus_gpa": 34.247, "failures": [], "structure_from_the_learned_potential": {"cubic_cell_side_angstrom": 10.786, "positions_angstrom": {"Ga": [[2.244, 6.706, 1.828], [10.381, 6.685, 5.607], [5.687, 9.428, 0.209], [2.259, 3.049, 7.15], [7.027, 10.038, 8.175], [9.519, 2.586, 3.578], [3.942, 0.861, 1.871], [2.471, 5.541, 5.12], [10.276, 8.754, 2.128], [7.745, 7.398, 0.814], [10.234, 8.975, 7.941], [8.285, 5.68, 3.386]], "In": [[2.748, 10.181, 7.011], [1.696, 6.823, 8.279], [7.393, 0.022, 2.421], [10.004, 2.73, 9.216], [7.101, 3.924, 6.18], [1.661, 1.644, 4.515], [5.276, 6.962, 6.772], [5.28, 6.241, 3.548], [2.968, 1.557, 9.7], [10.196, 5.942, 10.631], [0.425, 1.224, 1.345], [1.704, 9.374, 10.754]], "O": [[9.142, 9.928, 5.673], [0.603, 8.318, 9.239], [1.572, 5.889, 3.576], [0.279, 8.243, 4.683], [6.885, 4.849, 4.342], [2.324, 0.277, 1.09], [2.883, 3.467, 8.767], [2.472, 3.68, 5.395], [6.68, 10.377, 4.331], [4.261, 5.7, 5.454], [0.736, 2.632, 2.892], [1.423, 6.435, 6.318], [8.786, 9.732, 8.694], [0.685, 5.324, 9.169], [8.763, 3.264, 7.274], [2.763, 7.545, 0.022], [8.846, 6.918, 4.551], [9.723, 7.339, 7.247], [8.585, 1.47, 10.082], [3.263, 8.925, 5.404], [1.223, 5.338, 1.024], [6.017, 7.764, 4.903], [0.66, 10.665, 4.147], [0.952, 2.305, 10.386], [10.124, 4.818, 5.563], [7.018, 6.388, 2.163], [2.648, 10.39, 9.096], [5.431, 7.651, 10.588], [6.634, 1.881, 1.854], [4.761, 10.708, 6.577], [3.573, 1.448, 3.574], [4.803, 4.169, 2.866], [7.513, 9.247, 0.707], [8.153, 6.639, 9.931], [3.686, 7.318, 2.783], [6.062, 10.598, 9.658], [9.338, 4.305, 2.757], [5.424, 2.595, 5.96], [6.569, 8.366, 7.64], [6.754, 5.484, 7.59], [7.882, 2.398, 4.562], [2.366, 1.353, 6.478], [5.132, 10.239, 1.733], [9.559, 7.192, 1.371], [6.464, 3.589, 10.551], [7.017, 0.851, 7.189], [0.616, 9.825, 6.759], [4.847, 1.82, 8.434], [4.232, 2.085, 0.479], [10.532, 10.05, 0.68], [1.301, 8.37, 2.08], [8.881, 9.426, 3.028], [3.825, 6.94, 8.5], [9.237, 1.469, 2.111], [9.119, 4.153, 10.435], [0.424, 3.147, 7.515], [3.964, 5.325, 10.707], [10.387, 2.255, 5.243]], "Si": [[10.699, 9.74, 5.231], [5.418, 1.324, 7.027], [10.111, 3.433, 6.344], [4.094, 6.84, 10.159]], "Zn": [[4.914, 3.921, 0.912], [2.054, 4.386, 10.257], [8.877, 10.413, 10.496], [7.984, 7.087, 7.987], [8.123, 2.753, 0.782], [0.534, 4.55, 2.693], [6.025, 1.768, 10.035], [7.927, 0.661, 5.436], [4.191, 3.11, 4.432], [5.045, 9.559, 4.906], [7.332, 4.868, 9.509], [6.539, 3.15, 3.258], [7.857, 8.61, 4.568], [2.205, 8.402, 3.915]]}}, "structure_relaxed_by_dft": {"cubic_cell_side_angstrom": 10.766, "positions_angstrom": {"Ga": [[2.248, 6.693, 1.831], [10.369, 6.645, 5.572], [5.663, 9.423, 0.233], [2.268, 3.045, 7.148], [6.992, 10.032, 8.167], [9.504, 2.578, 3.572], [3.935, 0.867, 1.891], [2.469, 5.511, 5.082], [10.239, 8.716, 2.133], [7.683, 7.385, 0.768], [10.208, 8.945, 7.932], [8.281, 5.691, 3.308]], "In": [[2.768, 10.14, 7.02], [1.685, 6.813, 8.246], [7.397, 0.032, 2.428], [9.973, 2.736, 9.196], [7.097, 3.946, 6.148], [1.66, 1.647, 4.529], [5.23, 6.964, 6.744], [5.281, 6.227, 3.538], [2.964, 1.556, 9.681], [10.171, 5.973, 10.575], [0.423, 1.209, 1.347], [1.696, 9.348, 10.757]], "O": [[9.14, 9.903, 5.692], [0.581, 8.268, 9.256], [1.556, 5.851, 3.543], [0.3, 8.215, 4.672], [6.892, 4.855, 4.304], [2.317, 0.272, 1.107], [2.903, 3.483, 8.762], [2.451, 3.65, 5.373], [6.683, 10.371, 4.333], [4.261, 5.664, 5.431], [0.728, 2.619, 2.892], [1.419, 6.382, 6.297], [8.751, 9.697, 8.687], [0.669, 5.312, 9.123], [8.74, 3.27, 7.265], [2.789, 7.551, 0.044], [8.849, 6.905, 4.5], [9.708, 7.306, 7.216], [8.538, 1.486, 10.056], [3.292, 8.838, 5.452], [1.216, 5.345, 0.991], [6.019, 7.739, 4.885], [0.702, 10.628, 4.149], [0.942, 2.284, 10.359], [10.097, 4.774, 5.506], [6.963, 6.37, 2.12], [2.647, 10.354, 9.1], [5.455, 7.629, 10.577], [6.619, 1.88, 1.846], [4.756, 10.713, 6.545], [3.57, 1.443, 3.599], [4.778, 4.166, 2.862], [7.496, 9.25, 0.728], [8.143, 6.646, 9.874], [3.679, 7.318, 2.813], [6.025, 10.589, 9.654], [9.293, 4.272, 2.695], [5.411, 2.626, 5.963], [6.518, 8.368, 7.607], [6.733, 5.49, 7.56], [7.863, 2.4, 4.558], [2.348, 1.331, 6.505], [5.119, 10.212, 1.775], [9.498, 7.15, 1.389], [6.463, 3.61, 10.541], [7.01, 0.875, 7.187], [0.64, 9.778, 6.761], [4.836, 1.82, 8.432], [4.218, 2.084, 0.488], [10.503, 10.02, 0.677], [1.293, 8.349, 2.072], [8.885, 9.436, 3.062], [3.817, 6.942, 8.487], [9.215, 1.451, 2.105], [9.113, 4.167, 10.412], [0.425, 3.136, 7.497], [3.961, 5.321, 10.698], [10.353, 2.202, 5.249]], "Si": [[10.696, 9.709, 5.229], [5.411, 1.347, 7.015], [10.088, 3.407, 6.329], [4.102, 6.829, 10.143]], "Zn": [[4.904, 3.917, 0.912], [2.027, 4.376, 10.228], [8.855, 10.413, 10.478], [7.952, 7.1, 7.939], [8.122, 2.791, 0.799], [0.513, 4.529, 2.632], [6.04, 1.785, 10.031], [7.935, 0.666, 5.445], [4.195, 3.115, 4.433], [5.054, 9.538, 4.906], [7.318, 4.864, 9.456], [6.535, 3.158, 3.243], [7.845, 8.59, 4.575], [2.222, 8.391, 3.924]]}}, "run_times": ["melt and quench on the learned potential PET-MAD-S 1.6 (with VASP's single points, to correct its pressure), 6 runs (100 to 103 atoms): 2,597 to 5,019 s each on 16 vCPUs (AMD EPYC, Intel Xeon).", "r²SCAN+rVV10 relaxation in VASP, 6 runs (100 to 103 atoms): 2,558 to 5,093 s each on 16 vCPUs (AMD EPYC, Intel Xeon).", "r²SCAN response to a field in VASP, 4 runs (100 to 103 atoms): 2,310 to 3,529 s each on 16 vCPUs (AMD EPYC, Intel Xeon).", "r²SCAN+rVV10 force constants in VASP, 4 runs (100 to 103 atoms): 2,068 to 4,650 s each on 16 vCPUs (AMD EPYC).", "r²SCAN+rVV10 elastic constants in VASP, 6 runs (100 to 103 atoms): 2,774 to 5,048 s each on 16 vCPUs (AMD EPYC, Intel Xeon).", "HSE06 levels in VASP, 4 runs (100 to 103 atoms): 311 to 419 s each on 16 vCPUs (AMD EPYC).", "r²SCAN optical spectrum in VASP, 4 runs (100 to 103 atoms): 1,568 to 3,596 s each on 16 vCPUs (AMD EPYC, Intel Xeon)."]}